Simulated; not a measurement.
{"material": "amorphous Ti₀.₈La₀.₂O₁.₉ on 4H-SiC", "family": "amorphous insulators on GaN and silicon carbide", "design": {"channel": "4H-SiC", "host": "Ti", "guest": "La", "share": 0.2, "nitrogen": 0}, "what": "one periodic stack of amorphous Ti₀.₈La₀.₂O₁.₉ and 4H-SiC(0001), with two interfaces", "formula": "La6Ti24C120H24O69Si120", "method": "Quenched from the melt with the learned potential PET-MAD, and partly relaxed in r²SCAN with the channel's inner planes held. The barriers use this stack's line-up, HSE06 edges for the channel, and dielectric-dependent PBE0 edges for the vibrating glass. The channel is two mirrored halves, whose backs are capped with hydrogen and face each other across a gap.", "check_against_measurements": {"summary": "Barriers for holes were compared with 18 photoemission values from three groups, mostly of simple oxides on GaN. A change of insulator within one group's values was 0.63 eV off, against 1.03 eV for predicting no change, but among the metal oxides alone it was hardly better than predicting no change. Barriers for electrons failed the same check (1.6 eV off, no better than no change), and oxynitrides, the interface's own dipole and the other properties are unchecked.", "properties": {"barrier for holes": {"bar": "missed, with an error in a change of 0.63 eV, where 0.5 was allowed and predicting no change gives 1.03", "least_change_taken_as_resolved": "0.65 eV"}}, "failed": {"barrier for electrons": "an error in a change of 1.63 eV, against a bar of 0.50 and 1.60 for predicting no change"}}, "known_limit": "Against 12 measured cases on GaN and SiC, ten of this method's conduction edges were within about 0.8 eV, as often high as low. MgO's was about 3 eV too low, and that of an oxide of Al and Ti 1.5 eV too high. So a change in the barrier for electrons between insulators was no better than predicting none.", "caveats": ["By our own rule, a cell is partly crystallised if its cations' strongest Bragg peak is over half a perfect crystal's. Glassy ones have 0.15 to 0.4 of it, and some lie between.", "The hybrid's gaps of these glasses can miss those of real films by about 2 eV either way. Silica's is 9.9 eV against a measured 8.9 (Afanas'ev and Stesmans, 2000), and MgO's barriers on GaN are 2.3 eV for holes and 0.1 for electrons, against a measured 1.2 and 2.8 (Supardan and colleagues, 2019)."], "quench_ps": 13.8, "partly_crystallised": false, "strongest_bragg_peak_of_the_cations": 0.24, "barriers_ev": {"electrons": -0.152, "holes": 1.847}, "r2scan_gap_at_one_k_point_ev": 1.299, "largest_force_left_ev_angstrom": 0.063, "structure_from_learned_potential": {"lattice_angstrom": [[9.228, 5.328, 0.0], [-9.228, 5.328, 0.0], [0.0, 0.0, 43.155]], "sites_fractional": [["Si", 0.0007, 0.5029, 0.6356], ["Si", 0.1639, 0.8331, 0.6337], ["Si", 0.0016, 0.0042, 0.6343], ["Si", 0.1632, 0.3342, 0.6371], ["Si", 0.3333, 0.6675, 0.6354], ["Si", 0.3359, 0.1736, 0.6363], ["Si", 0.4987, 0.4999, 0.6352], ["Si", 0.6713, 0.8353, 0.6356], ["Si", 0.4958, 0.9997, 0.6362], ["Si", 0.6679, 0.3359, 0.6365], ["Si", 0.8343, 0.671, 0.6347], ["Si", 0.8317, 0.1691, 0.6351], ["C", 0.1672, 0.6673, 0.6202], ["C", 0.3317, 0.0029, 0.6212], ["C", 0.1683, 0.1711, 0.6213], ["C", 0.3308, 0.4996, 0.6213], ["C", 0.5018, 0.8347, 0.6217], ["C", 0.5025, 0.3354, 0.6207], ["C", 0.6662, 0.6674, 0.6208], ["C", 0.8339, 0.0033, 0.6203], ["C", 0.6641, 0.1674, 0.6214], ["C", 0.8338, 0.5027, 0.6213], ["C", 0.9991, 0.836, 0.6195], ["C", 0.999, 0.3355, 0.6211], ["Si", 0.1667, 0.6663, 0.5766], ["Si", 0.3332, 0.0009, 0.5771], ["Si", 0.1672, 0.1678, 0.5772], ["Si", 0.3324, 0.4995, 0.5772], ["Si", 0.5004, 0.8336, 0.5773], ["Si", 0.5006, 0.3334, 0.577], ["Si", 0.6665, 0.6667, 0.5769], ["Si", 0.8332, 0.0006, 0.5767], ["Si", 0.6659, 0.1668, 0.5772], ["Si", 0.8332, 0.5003, 0.5771], ["Si", 0.9997, 0.8338, 0.5763], ["Si", 0.0001, 0.3338, 0.5771], ["C", 0.1667, 0.5, 0.5622], ["C", 0.3333, 0.8333, 0.5622], ["C", 0.1667, 1.0, 0.5622], ["C", 0.3333, 0.3333, 0.5622], ["C", 0.5, 0.6667, 0.5622], ["C", 0.5, 0.1667, 0.5622], ["C", 0.6667, 0.5, 0.5622], ["C", 0.8333, 0.8333, 0.5622], ["C", 0.6667, 1.0, 0.5622], ["C", 0.8333, 0.3333, 0.5622], ["C", 0.0, 0.6667, 0.5622], ["C", 0.0, 0.1667, 0.5622], ["Si", 0.1667, 0.5, 0.5183], ["Si", 0.3333, 0.8333, 0.5183], ["Si", 0.1667, 1.0, 0.5183], ["Si", 0.3333, 0.3333, 0.5183], ["Si", 0.5, 0.6667, 0.5183], ["Si", 0.5, 0.1667, 0.5183], ["Si", 0.6667, 0.5, 0.5183], ["Si", 0.8333, 0.8333, 0.5183], ["Si", 0.6667, 1.0, 0.5183], ["Si", 0.8333, 0.3333, 0.5183], ["Si", 0.0, 0.6667, 0.5183], ["Si", 0.0, 0.1667, 0.5183], ["C", 0.1667, 0.6667, 0.5037], ["C", 0.3333, 0.0, 0.5037], ["C", 0.1667, 0.1667, 0.5037], ["C", 0.3333, 0.5, 0.5037], ["C", 0.5, 0.8333, 0.5037], ["C", 0.5, 0.3333, 0.5037], ["C", 0.6667, 0.6667, 0.5037], ["C", 0.8333, 0.0, 0.5037], ["C", 0.6667, 0.1667, 0.5037], ["C", 0.8333, 0.5, 0.5037], ["C", 0.0, 0.8333, 0.5037], ["C", 0.0, 0.3333, 0.5037], ["Si", 0.1667, 0.6667, 0.46], ["Si", 0.3333, 0.0, 0.46], ["Si", 0.1667, 0.1667, 0.46], ["Si", 0.3333, 0.5, 0.46], ["Si", 0.5, 0.8333, 0.46], ["Si", 0.5, 0.3333, 0.46], ["Si", 0.6667, 0.6667, 0.46], ["Si", 0.8333, 0.0, 0.46], ["Si", 0.6667, 0.1667, 0.46], ["Si", 0.8333, 0.5, 0.46], ["Si", 0.0, 0.8333, 0.46], ["Si", 0.0, 0.3333, 0.46], ["C", 1.0, 0.5, 0.4455], ["C", 0.1667, 0.8333, 0.4455], ["C", 0.0, 0.0, 0.4455], ["C", 0.1667, 0.3333, 0.4455], ["C", 0.3333, 0.6667, 0.4455], ["C", 0.3333, 0.1667, 0.4455], ["C", 0.5, 0.5, 0.4455], ["C", 0.6667, 0.8333, 0.4455], ["C", 0.5, 1.0, 0.4455], ["C", 0.6667, 0.3333, 0.4455], ["C", 0.8333, 0.6667, 0.4455], ["C", 0.8333, 0.1667, 0.4455], ["Si", 1.0, 0.5, 0.4016], ["Si", 0.1667, 0.8333, 0.4016], ["Si", 0.0, 0.0, 0.4016], ["Si", 0.1667, 0.3333, 0.4016], ["Si", 0.3333, 0.6667, 0.4016], ["Si", 0.3333, 0.1667, 0.4016], ["Si", 0.5, 0.5, 0.4016], ["Si", 0.6667, 0.8333, 0.4016], ["Si", 0.5, 1.0, 0.4016], ["Si", 0.6667, 0.3333, 0.4016], ["Si", 0.8333, 0.6667, 0.4016], ["Si", 0.8333, 0.1667, 0.4016], ["C", 0.1667, 0.6667, 0.387], ["C", 0.3333, 0.0, 0.387], ["C", 0.1667, 0.1667, 0.387], ["C", 0.3333, 0.5, 0.387], ["C", 0.5, 0.8333, 0.387], ["C", 0.5, 0.3333, 0.387], ["C", 0.6667, 0.6667, 0.387], ["C", 0.8333, 0.0, 0.387], ["C", 0.6667, 0.1667, 0.387], ["C", 0.8333, 0.5, 0.387], ["C", 0.0, 0.8333, 0.387], ["C", 0.0, 0.3333, 0.387], ["H", 0.1667, 0.6667, 0.3622], ["H", 0.3333, 0.0, 0.3622], ["H", 0.1667, 0.1667, 0.3622], ["H", 0.3333, 0.5, 0.3622], ["H", 0.5, 0.8333, 0.3622], ["H", 0.5, 0.3333, 0.3622], ["H", 0.6667, 0.6667, 0.3622], ["H", 0.8333, 0.0, 0.3622], ["H", 0.6667, 0.1667, 0.3622], ["H", 0.8333, 0.5, 0.3622], ["H", 0.0, 0.8333, 0.3622], ["H", 0.0, 0.3333, 0.3622], ["Si", 0.0035, 0.5054, 0.0006], ["Si", 0.1675, 0.8369, 0.0015], ["Si", 0.9968, 0.0024, 0.0028], ["Si", 0.1656, 0.3378, 0.0005], ["Si", 0.3365, 0.6696, 0.0002], ["Si", 0.3298, 0.1631, 0.0], ["Si", 0.5035, 0.5021, 0.9997], ["Si", 0.6648, 0.8322, 0.0006], ["Si", 0.4986, 0.0008, 0.9984], ["Si", 0.6676, 0.3379, 0.9992], ["Si", 0.836, 0.6682, 0.0001], ["Si", 0.8347, 0.1707, 0.0004], ["C", 0.1699, 0.6706, 0.0149], ["C", 0.3339, 0.0012, 0.0152], ["C", 0.1662, 0.17, 0.0147], ["C", 0.3359, 0.5018, 0.0142], ["C", 0.5006, 0.8357, 0.0146], ["C", 0.498, 0.3325, 0.0135], ["C", 0.6691, 0.6673, 0.0148], ["C", 0.8301, 0.0012, 0.0149], ["C", 0.6662, 0.1694, 0.0131], ["C", 0.835, 0.5019, 0.0146], ["C", 0.9994, 0.8354, 0.0152], ["C", 0.0002, 0.3374, 0.0152], ["Si", 0.1676, 0.6675, 0.0585], ["Si", 0.3338, 0.0002, 0.0585], ["Si", 0.167, 0.1676, 0.0585], ["Si", 0.334, 0.5004, 0.0582], ["Si", 0.4998, 0.8339, 0.0582], ["Si", 0.4995, 0.333, 0.0579], ["Si", 0.6671, 0.6666, 0.0584], ["Si", 0.8323, 0.0001, 0.0586], ["Si", 0.6664, 0.1672, 0.0576], ["Si", 0.8335, 0.5, 0.0583], ["Si", 0.9996, 0.8333, 0.0588], ["Si", 0.9999, 0.3342, 0.0586], ["C", 0.1667, 0.5, 0.0728], ["C", 0.3333, 0.8333, 0.0728], ["C", 0.1667, 1.0, 0.0728], ["C", 0.3333, 0.3333, 0.0728], ["C", 0.5, 0.6667, 0.0728], ["C", 0.5, 0.1667, 0.0728], ["C", 0.6667, 0.5, 0.0728], ["C", 0.8333, 0.8333, 0.0728], ["C", 0.6667, 1.0, 0.0728], ["C", 0.8333, 0.3333, 0.0728], ["C", 0.0, 0.6667, 0.0728], ["C", 0.0, 0.1667, 0.0728], ["Si", 0.1667, 0.5, 0.1167], ["Si", 0.3333, 0.8333, 0.1167], ["Si", 0.1667, 1.0, 0.1167], ["Si", 0.3333, 0.3333, 0.1167], ["Si", 0.5, 0.6667, 0.1167], ["Si", 0.5, 0.1667, 0.1167], ["Si", 0.6667, 0.5, 0.1167], ["Si", 0.8333, 0.8333, 0.1167], ["Si", 0.6667, 1.0, 0.1167], ["Si", 0.8333, 0.3333, 0.1167], ["Si", 0.0, 0.6667, 0.1167], ["Si", 0.0, 0.1667, 0.1167], ["C", 0.1667, 0.6667, 0.1313], ["C", 0.3333, 0.0, 0.1313], ["C", 0.1667, 0.1667, 0.1313], ["C", 0.3333, 0.5, 0.1313], ["C", 0.5, 0.8333, 0.1313], ["C", 0.5, 0.3333, 0.1313], ["C", 0.6667, 0.6667, 0.1313], ["C", 0.8333, 0.0, 0.1313], ["C", 0.6667, 0.1667, 0.1313], ["C", 0.8333, 0.5, 0.1313], ["C", 0.0, 0.8333, 0.1313], ["C", 0.0, 0.3333, 0.1313], ["Si", 0.1667, 0.6667, 0.175], ["Si", 0.3333, 0.0, 0.175], ["Si", 0.1667, 0.1667, 0.175], ["Si", 0.3333, 0.5, 0.175], ["Si", 0.5, 0.8333, 0.175], ["Si", 0.5, 0.3333, 0.175], ["Si", 0.6667, 0.6667, 0.175], ["Si", 0.8333, 0.0, 0.175], ["Si", 0.6667, 0.1667, 0.175], ["Si", 0.8333, 0.5, 0.175], ["Si", 0.0, 0.8333, 0.175], ["Si", 0.0, 0.3333, 0.175], ["C", 1.0, 0.5, 0.1895], ["C", 0.1667, 0.8333, 0.1895], ["C", 0.0, 0.0, 0.1895], ["C", 0.1667, 0.3333, 0.1895], ["C", 0.3333, 0.6667, 0.1895], ["C", 0.3333, 0.1667, 0.1895], ["C", 0.5, 0.5, 0.1895], ["C", 0.6667, 0.8333, 0.1895], ["C", 0.5, 1.0, 0.1895], ["C", 0.6667, 0.3333, 0.1895], ["C", 0.8333, 0.6667, 0.1895], ["C", 0.8333, 0.1667, 0.1895], ["Si", 1.0, 0.5, 0.2334], ["Si", 0.1667, 0.8333, 0.2334], ["Si", 0.0, 0.0, 0.2334], ["Si", 0.1667, 0.3333, 0.2334], ["Si", 0.3333, 0.6667, 0.2334], ["Si", 0.3333, 0.1667, 0.2334], ["Si", 0.5, 0.5, 0.2334], ["Si", 0.6667, 0.8333, 0.2334], ["Si", 0.5, 1.0, 0.2334], ["Si", 0.6667, 0.3333, 0.2334], ["Si", 0.8333, 0.6667, 0.2334], ["Si", 0.8333, 0.1667, 0.2334], ["C", 0.1667, 0.6667, 0.248], ["C", 0.3333, 0.0, 0.248], ["C", 0.1667, 0.1667, 0.248], ["C", 0.3333, 0.5, 0.248], ["C", 0.5, 0.8333, 0.248], ["C", 0.5, 0.3333, 0.248], ["C", 0.6667, 0.6667, 0.248], ["C", 0.8333, 0.0, 0.248], ["C", 0.6667, 0.1667, 0.248], ["C", 0.8333, 0.5, 0.248], ["C", 0.0, 0.8333, 0.248], ["C", 0.0, 0.3333, 0.248], ["H", 0.1667, 0.6667, 0.2728], ["H", 0.3333, 0.0, 0.2728], ["H", 0.1667, 0.1667, 0.2728], ["H", 0.3333, 0.5, 0.2728], ["H", 0.5, 0.8333, 0.2728], ["H", 0.5, 0.3333, 0.2728], ["H", 0.6667, 0.6667, 0.2728], ["H", 0.8333, 0.0, 0.2728], ["H", 0.6667, 0.1667, 0.2728], ["H", 0.8333, 0.5, 0.2728], ["H", 0.0, 0.8333, 0.2728], ["H", 0.0, 0.3333, 0.2728], ["O", 0.649, 0.6441, 0.9108], ["O", 0.1623, 0.6708, 0.9159], ["Ti", 0.9916, 0.4012, 0.7658], ["O", 0.8521, 0.1779, 0.9628], ["Ti", 0.6902, 0.9864, 0.89], ["O", 0.8348, 0.5907, 0.8475], ["O", 0.3389, 0.6604, 0.9621], ["O", 0.8483, 0.5335, 0.9102], ["O", 0.501, 0.349, 0.9093], ["O", 0.997, 0.0023, 0.6723], ["O", 0.327, 0.7967, 0.8194], ["O", 0.1112, 0.4317, 0.731], ["Ti", 0.8709, 0.8546, 0.6972], ["O", 0.4837, 0.9928, 0.6738], ["O", 0.8482, 0.6628, 0.9617], ["Ti", 0.8623, 0.0335, 0.7697], ["O", 0.4724, 0.5547, 0.8281], ["Ti", 0.7019, 0.3609, 0.7166], ["O", 0.3697, 0.5035, 0.7266], ["La", 0.7057, 0.7207, 0.842], ["O", 0.8507, 0.556, 0.7267], ["O", 0.8008, 0.8812, 0.7967], ["O", 0.1538, 0.8431, 0.9634], ["O", 0.3311, 0.6664, 0.6735], ["O", 0.7046, 0.5796, 0.7952], ["O", 0.9364, 0.526, 0.7918], ["O", 0.2815, 0.1384, 0.8174], ["O", 0.8315, 0.1735, 0.6732], ["O", 0.2816, 0.1947, 0.7318], ["La", 0.431, 0.6104, 0.7766], ["O", 0.6094, 0.1043, 0.8893], ["O", 0.5595, 0.4017, 0.7273], ["O", 0.3039, 0.1334, 0.9623], ["O", 0.5271, 0.8276, 0.9088], ["O", 0.6721, 0.3052, 0.78], ["La", 0.922, 0.7613, 0.7688], ["O", 0.1561, 0.6975, 0.724], ["O", 0.286, 0.3246, 0.8634], ["O", 0.6793, 0.342, 0.6748], ["Ti", 0.8985, 0.4907, 0.8689], ["Ti", 0.2814, 0.6185, 0.7134], ["O", 0.6673, 0.3637, 0.9616], ["Ti", 0.9836, 0.2, 0.9328], ["Ti", 0.3043, 0.9664, 0.8175], ["O", 0.7839, 0.8538, 0.7351], ["Ti", 0.004, 0.6594, 0.6993], ["O", 0.1469, 0.3284, 0.6754], ["O", 0.0519, 0.0399, 0.7728], ["O", 0.1597, 0.1771, 0.9174], ["O", 0.8467, 0.3133, 0.7307], ["Ti", 0.5656, 0.116, 0.771], ["O", 0.697, 0.84, 0.6735], ["La", 0.2977, 0.9953, 0.709], ["O", 0.0168, 0.841, 0.7189], ["O", 0.5549, 0.1431, 0.7287], ["O", 0.151, 0.8201, 0.6711], ["O", 0.0667, 0.8596, 0.9129], ["O", 0.0005, 0.5097, 0.674], ["O", 0.6518, 0.8134, 0.9631], ["O", 0.9283, 0.12, 0.7258], ["O", 0.4906, 0.4898, 0.6725], ["O", 0.3658, 0.0341, 0.8619], ["Ti", 0.1345, 0.0171, 0.9398], ["O", 0.9441, 0.2337, 0.7837], ["O", 0.1511, 0.3463, 0.9627], ["Ti", 0.6584, 0.4837, 0.9317], ["O", 0.0286, 0.366, 0.9123], ["O", 0.1794, 0.5398, 0.7871], ["O", 0.776, 0.3246, 0.8493], ["O", 0.4223, 0.7652, 0.7354], ["O", 0.3384, 0.5151, 0.9154], ["Ti", 0.5581, 0.1705, 0.8524], ["O", 0.8649, 0.0516, 0.9086], ["Ti", 0.1409, 0.6528, 0.8144], ["Ti", 0.5317, 0.6839, 0.9336], ["O", 0.6714, 0.0229, 0.7662], ["O", 0.3439, 0.1895, 0.6742], ["O", 0.8472, 0.6884, 0.6732], ["O", 0.9945, 0.0091, 0.9641], ["Ti", 0.9829, 0.2773, 0.7033], ["O", 0.0788, 0.5695, 0.8527], ["O", 0.5231, 0.516, 0.9615], ["O", 0.4845, 0.9941, 0.9613], ["O", 0.025, 0.5301, 0.9627], ["Ti", 0.3273, 0.3434, 0.9026], ["O", 0.5305, 0.0765, 0.8167], ["O", 0.3247, 0.3535, 0.7864], ["O", 0.1106, 0.8189, 0.8096], ["La", 0.3741, 0.926, 0.9152], ["Ti", 0.0055, 0.6857, 0.9338], ["Ti", 0.2439, 0.1573, 0.7732], ["O", 0.5539, 0.341, 0.8368], ["Ti", 0.1737, 0.5209, 0.9342], ["O", 0.7012, 0.9244, 0.8543], ["Ti", 0.4009, 0.3689, 0.7061], ["Ti", 0.7451, 0.449, 0.8099], ["O", 0.347, 0.0329, 0.7727], ["Ti", 0.3874, 0.3508, 0.827], ["La", 0.6422, 0.9756, 0.7099]]}, "structure_after_r2scan": {"lattice_angstrom": [[9.228, 5.328, 0.0], [-9.228, 5.328, 0.0], [0.0, 0.0, 43.155]], "sites_fractional": [["Si", 0.0007, 0.5009, 0.6346], ["Si", 0.1643, 0.8307, 0.6332], ["Si", 0.0023, 0.0011, 0.6336], ["Si", 0.1625, 0.331, 0.6362], ["Si", 0.3333, 0.6647, 0.6352], ["Si", 0.3356, 0.1703, 0.636], ["Si", 0.498, 0.4966, 0.6351], ["Si", 0.6723, 0.8333, 0.6353], ["Si", 0.4964, 0.9973, 0.6359], ["Si", 0.6682, 0.3335, 0.6361], ["Si", 0.8347, 0.6693, 0.6345], ["Si", 0.8319, 0.1666, 0.6344], ["C", 0.168, 0.6656, 0.6199], ["C", 0.3321, 0.0006, 0.621], ["C", 0.1685, 0.1686, 0.6208], ["C", 0.3311, 0.4973, 0.6211], ["C", 0.5022, 0.8324, 0.6217], ["C", 0.5025, 0.3331, 0.6207], ["C", 0.6658, 0.6647, 0.6209], ["C", 0.8346, 0.0013, 0.62], ["C", 0.6643, 0.1653, 0.6212], ["C", 0.8335, 0.501, 0.6211], ["C", 0.9995, 0.8335, 0.6191], ["C", 0.9987, 0.3335, 0.6206], ["Si", 0.167, 0.6661, 0.5765], ["Si", 0.3332, 0.0005, 0.577], ["Si", 0.1673, 0.1673, 0.577], ["Si", 0.3324, 0.4991, 0.5771], ["Si", 0.5006, 0.8331, 0.5773], ["Si", 0.5006, 0.333, 0.577], ["Si", 0.6664, 0.6661, 0.5769], ["Si", 0.8333, 0.0002, 0.5766], ["Si", 0.6658, 0.1664, 0.5771], ["Si", 0.833, 0.5001, 0.5769], ["Si", 0.9997, 0.8333, 0.5761], ["Si", 0.0, 0.3335, 0.5768], ["C", 0.1667, 0.5, 0.5622], ["C", 0.3333, 0.8333, 0.5622], ["C", 0.1667, 1.0, 0.5622], ["C", 0.3333, 0.3333, 0.5622], ["C", 0.5, 0.6667, 0.5622], ["C", 0.5, 0.1667, 0.5622], ["C", 0.6667, 0.5, 0.5622], ["C", 0.8333, 0.8333, 0.5622], ["C", 0.6667, 1.0, 0.5622], ["C", 0.8333, 0.3333, 0.5622], ["C", 0.0, 0.6667, 0.5622], ["C", 0.0, 0.1667, 0.5622], ["Si", 0.1667, 0.5, 0.5183], ["Si", 0.3333, 0.8333, 0.5183], ["Si", 0.1667, 1.0, 0.5183], ["Si", 0.3333, 0.3333, 0.5183], ["Si", 0.5, 0.6667, 0.5183], ["Si", 0.5, 0.1667, 0.5183], ["Si", 0.6667, 0.5, 0.5183], ["Si", 0.8333, 0.8333, 0.5183], ["Si", 0.6667, 1.0, 0.5183], ["Si", 0.8333, 0.3333, 0.5183], ["Si", 0.0, 0.6667, 0.5183], ["Si", 0.0, 0.1667, 0.5183], ["C", 0.1667, 0.6667, 0.5037], ["C", 0.3333, 0.0, 0.5037], ["C", 0.1667, 0.1667, 0.5037], ["C", 0.3333, 0.5, 0.5037], ["C", 0.5, 0.8333, 0.5037], ["C", 0.5, 0.3333, 0.5037], ["C", 0.6667, 0.6667, 0.5037], ["C", 0.8333, 0.0, 0.5037], ["C", 0.6667, 0.1667, 0.5037], ["C", 0.8333, 0.5, 0.5037], ["C", 0.0, 0.8333, 0.5037], ["C", 0.0, 0.3333, 0.5037], ["Si", 0.1667, 0.6667, 0.46], ["Si", 0.3333, 0.0, 0.46], ["Si", 0.1667, 0.1667, 0.46], ["Si", 0.3333, 0.5, 0.46], ["Si", 0.5, 0.8333, 0.46], ["Si", 0.5, 0.3333, 0.46], ["Si", 0.6667, 0.6667, 0.46], ["Si", 0.8333, 0.0, 0.46], ["Si", 0.6667, 0.1667, 0.46], ["Si", 0.8333, 0.5, 0.46], ["Si", 0.0, 0.8333, 0.46], ["Si", 0.0, 0.3333, 0.46], ["C", 1.0, 0.5, 0.4455], ["C", 0.1667, 0.8333, 0.4455], ["C", 0.0, 0.0, 0.4455], ["C", 0.1667, 0.3333, 0.4455], ["C", 0.3333, 0.6667, 0.4455], ["C", 0.3333, 0.1667, 0.4455], ["C", 0.5, 0.5, 0.4455], ["C", 0.6667, 0.8333, 0.4455], ["C", 0.5, 1.0, 0.4455], ["C", 0.6667, 0.3333, 0.4455], ["C", 0.8333, 0.6667, 0.4455], ["C", 0.8333, 0.1667, 0.4455], ["Si", 1.0, 0.5, 0.4016], ["Si", 0.1667, 0.8333, 0.4016], ["Si", 0.0, 0.0, 0.4016], ["Si", 0.1667, 0.3333, 0.4016], ["Si", 0.3333, 0.6667, 0.4016], ["Si", 0.3333, 0.1667, 0.4016], ["Si", 0.5, 0.5, 0.4016], ["Si", 0.6667, 0.8333, 0.4016], ["Si", 0.5, 1.0, 0.4016], ["Si", 0.6667, 0.3333, 0.4016], ["Si", 0.8333, 0.6667, 0.4016], ["Si", 0.8333, 0.1667, 0.4016], ["C", 0.1667, 0.6667, 0.387], ["C", 0.3333, 0.0, 0.387], ["C", 0.1667, 0.1667, 0.387], ["C", 0.3333, 0.5, 0.387], ["C", 0.5, 0.8333, 0.387], ["C", 0.5, 0.3333, 0.387], ["C", 0.6667, 0.6667, 0.387], ["C", 0.8333, 0.0, 0.387], ["C", 0.6667, 0.1667, 0.387], ["C", 0.8333, 0.5, 0.387], ["C", 0.0, 0.8333, 0.387], ["C", 0.0, 0.3333, 0.387], ["H", 0.1667, 0.6667, 0.3622], ["H", 0.3333, 0.0, 0.3622], ["H", 0.1667, 0.1667, 0.3622], ["H", 0.3333, 0.5, 0.3622], ["H", 0.5, 0.8333, 0.3622], ["H", 0.5, 0.3333, 0.3622], ["H", 0.6667, 0.6667, 0.3622], ["H", 0.8333, 0.0, 0.3622], ["H", 0.6667, 0.1667, 0.3622], ["H", 0.8333, 0.5, 0.3622], ["H", 0.0, 0.8333, 0.3622], ["H", 0.0, 0.3333, 0.3622], ["Si", 0.0022, 0.503, 0.0005], ["Si", 0.167, 0.8348, 0.0013], ["Si", 0.9959, 0.0009, 0.0023], ["Si", 0.1648, 0.3352, 0.0003], ["Si", 0.3355, 0.6673, 0.9998], ["Si", 0.329, 0.1606, 0.9996], ["Si", 0.5024, 0.4995, 0.9997], ["Si", 0.6638, 0.8301, 0.0002], ["Si", 0.4983, 0.9987, 0.9984], ["Si", 0.6664, 0.335, 0.999], ["Si", 0.8347, 0.6657, 0.9997], ["Si", 0.8334, 0.1685, 0.0001], ["C", 0.169, 0.6686, 0.0146], ["C", 0.3335, 0.9994, 0.0149], ["C", 0.1656, 0.1678, 0.0144], ["C", 0.3349, 0.4998, 0.0139], ["C", 0.4998, 0.8335, 0.0144], ["C", 0.497, 0.3303, 0.0134], ["C", 0.6683, 0.6655, 0.0145], ["C", 0.8294, 0.9993, 0.0147], ["C", 0.6656, 0.1675, 0.0131], ["C", 0.834, 0.4999, 0.0144], ["C", 0.9987, 0.834, 0.0147], ["C", 0.9994, 0.3353, 0.015], ["Si", 0.1676, 0.6672, 0.0584], ["Si", 0.3336, 0.9998, 0.0583], ["Si", 0.1669, 0.1672, 0.0584], ["Si", 0.3338, 0.4999, 0.0581], ["Si", 0.4996, 0.8334, 0.058], ["Si", 0.4991, 0.3324, 0.0578], ["Si", 0.6671, 0.6663, 0.0582], ["Si", 0.8321, 0.9996, 0.0585], ["Si", 0.6663, 0.1669, 0.0576], ["Si", 0.8333, 0.4996, 0.0582], ["Si", 0.9994, 0.833, 0.0586], ["Si", 0.9997, 0.3338, 0.0584], ["C", 0.1667, 0.5, 0.0728], ["C", 0.3333, 0.8333, 0.0728], ["C", 0.1667, 1.0, 0.0728], ["C", 0.3333, 0.3333, 0.0728], ["C", 0.5, 0.6667, 0.0728], ["C", 0.5, 0.1667, 0.0728], ["C", 0.6667, 0.5, 0.0728], ["C", 0.8333, 0.8333, 0.0728], ["C", 0.6667, 1.0, 0.0728], ["C", 0.8333, 0.3333, 0.0728], ["C", 0.0, 0.6667, 0.0728], ["C", 0.0, 0.1667, 0.0728], ["Si", 0.1667, 0.5, 0.1167], ["Si", 0.3333, 0.8333, 0.1167], ["Si", 0.1667, 1.0, 0.1167], ["Si", 0.3333, 0.3333, 0.1167], ["Si", 0.5, 0.6667, 0.1167], ["Si", 0.5, 0.1667, 0.1167], ["Si", 0.6667, 0.5, 0.1167], ["Si", 0.8333, 0.8333, 0.1167], ["Si", 0.6667, 1.0, 0.1167], ["Si", 0.8333, 0.3333, 0.1167], ["Si", 0.0, 0.6667, 0.1167], ["Si", 0.0, 0.1667, 0.1167], ["C", 0.1667, 0.6667, 0.1313], ["C", 0.3333, 0.0, 0.1313], ["C", 0.1667, 0.1667, 0.1313], ["C", 0.3333, 0.5, 0.1313], ["C", 0.5, 0.8333, 0.1313], ["C", 0.5, 0.3333, 0.1313], ["C", 0.6667, 0.6667, 0.1313], ["C", 0.8333, 0.0, 0.1313], ["C", 0.6667, 0.1667, 0.1313], ["C", 0.8333, 0.5, 0.1313], ["C", 0.0, 0.8333, 0.1313], ["C", 0.0, 0.3333, 0.1313], ["Si", 0.1667, 0.6667, 0.175], ["Si", 0.3333, 0.0, 0.175], ["Si", 0.1667, 0.1667, 0.175], ["Si", 0.3333, 0.5, 0.175], ["Si", 0.5, 0.8333, 0.175], ["Si", 0.5, 0.3333, 0.175], ["Si", 0.6667, 0.6667, 0.175], ["Si", 0.8333, 0.0, 0.175], ["Si", 0.6667, 0.1667, 0.175], ["Si", 0.8333, 0.5, 0.175], ["Si", 0.0, 0.8333, 0.175], ["Si", 0.0, 0.3333, 0.175], ["C", 1.0, 0.5, 0.1895], ["C", 0.1667, 0.8333, 0.1895], ["C", 0.0, 0.0, 0.1895], ["C", 0.1667, 0.3333, 0.1895], ["C", 0.3333, 0.6667, 0.1895], ["C", 0.3333, 0.1667, 0.1895], ["C", 0.5, 0.5, 0.1895], ["C", 0.6667, 0.8333, 0.1895], ["C", 0.5, 1.0, 0.1895], ["C", 0.6667, 0.3333, 0.1895], ["C", 0.8333, 0.6667, 0.1895], ["C", 0.8333, 0.1667, 0.1895], ["Si", 1.0, 0.5, 0.2334], ["Si", 0.1667, 0.8333, 0.2334], ["Si", 0.0, 0.0, 0.2334], ["Si", 0.1667, 0.3333, 0.2334], ["Si", 0.3333, 0.6667, 0.2334], ["Si", 0.3333, 0.1667, 0.2334], ["Si", 0.5, 0.5, 0.2334], ["Si", 0.6667, 0.8333, 0.2334], ["Si", 0.5, 1.0, 0.2334], ["Si", 0.6667, 0.3333, 0.2334], ["Si", 0.8333, 0.6667, 0.2334], ["Si", 0.8333, 0.1667, 0.2334], ["C", 0.1667, 0.6667, 0.248], ["C", 0.3333, 0.0, 0.248], ["C", 0.1667, 0.1667, 0.248], ["C", 0.3333, 0.5, 0.248], ["C", 0.5, 0.8333, 0.248], ["C", 0.5, 0.3333, 0.248], ["C", 0.6667, 0.6667, 0.248], ["C", 0.8333, 0.0, 0.248], ["C", 0.6667, 0.1667, 0.248], ["C", 0.8333, 0.5, 0.248], ["C", 0.0, 0.8333, 0.248], ["C", 0.0, 0.3333, 0.248], ["H", 0.1667, 0.6667, 0.2728], ["H", 0.3333, 0.0, 0.2728], ["H", 0.1667, 0.1667, 0.2728], ["H", 0.3333, 0.5, 0.2728], ["H", 0.5, 0.8333, 0.2728], ["H", 0.5, 0.3333, 0.2728], ["H", 0.6667, 0.6667, 0.2728], ["H", 0.8333, 0.0, 0.2728], ["H", 0.6667, 0.1667, 0.2728], ["H", 0.8333, 0.5, 0.2728], ["H", 0.0, 0.8333, 0.2728], ["H", 0.0, 0.3333, 0.2728], ["O", 0.6469, 0.6378, 0.9107], ["O", 0.1559, 0.6583, 0.9147], ["Ti", 0.988, 0.3854, 0.7649], ["O", 0.8481, 0.1732, 0.9625], ["Ti", 0.6871, 0.9723, 0.8905], ["O", 0.8386, 0.5787, 0.8471], ["O", 0.3373, 0.6565, 0.9614], ["O", 0.8456, 0.5275, 0.9101], ["O", 0.5013, 0.3438, 0.9089], ["O", 0.0012, 0.9971, 0.6716], ["O", 0.3269, 0.7806, 0.8192], ["O", 0.1061, 0.4213, 0.7295], ["Ti", 0.8757, 0.8552, 0.6975], ["O", 0.4846, 0.9882, 0.6736], ["O", 0.8453, 0.6584, 0.9612], ["Ti", 0.8589, 0.01, 0.7689], ["O", 0.4737, 0.5393, 0.8272], ["Ti", 0.7036, 0.3513, 0.7162], ["O", 0.3638, 0.4873, 0.7264], ["La", 0.7059, 0.7067, 0.8423], ["O", 0.8527, 0.5445, 0.7258], ["O", 0.7966, 0.8602, 0.7966], ["O", 0.1544, 0.8385, 0.963], ["O", 0.3308, 0.6595, 0.6733], ["O", 0.7037, 0.5615, 0.7949], ["O", 0.9353, 0.5096, 0.7912], ["O", 0.2806, 0.1219, 0.8172], ["O", 0.8308, 0.1686, 0.6725], ["O", 0.2828, 0.1833, 0.7324], ["La", 0.4319, 0.5949, 0.7759], ["O", 0.6074, 0.0903, 0.8891], ["O", 0.5602, 0.3911, 0.7266], ["O", 0.3032, 0.1307, 0.9617], ["O", 0.5213, 0.8139, 0.9084], ["O", 0.6755, 0.2917, 0.7797], ["La", 0.9201, 0.7415, 0.7685], ["O", 0.1602, 0.6925, 0.723], ["O", 0.2859, 0.3139, 0.8637], ["O", 0.6797, 0.3369, 0.6745], ["Ti", 0.8981, 0.4768, 0.8694], ["Ti", 0.2805, 0.6083, 0.7132], ["O", 0.6658, 0.3564, 0.9613], ["Ti", 0.9805, 0.1887, 0.9337], ["Ti", 0.3033, 0.9484, 0.8177], ["O", 0.7818, 0.8411, 0.7361], ["Ti", 0.0065, 0.655, 0.6985], ["O", 0.1431, 0.3208, 0.6744], ["O", 0.0492, 0.0218, 0.7721], ["O", 0.1571, 0.1667, 0.9166], ["O", 0.8439, 0.2955, 0.7293], ["Ti", 0.5654, 0.1023, 0.7711], ["O", 0.7014, 0.8387, 0.6733], ["La", 0.2984, 0.9864, 0.7089], ["O", 0.0172, 0.8335, 0.7191], ["O", 0.5542, 0.1321, 0.729], ["O", 0.1513, 0.8162, 0.6706], ["O", 0.0684, 0.8535, 0.9128], ["O", 0.0003, 0.5087, 0.6729], ["O", 0.6514, 0.8102, 0.9626], ["O", 0.9242, 0.0971, 0.7232], ["O", 0.4877, 0.482, 0.6725], ["O", 0.3624, 0.0167, 0.8618], ["Ti", 0.1332, 0.0098, 0.9398], ["O", 0.9466, 0.2176, 0.7809], ["O", 0.151, 0.3408, 0.9623], ["Ti", 0.6577, 0.4778, 0.932], ["O", 0.0274, 0.3549, 0.9122], ["O", 0.1804, 0.5289, 0.7853], ["O", 0.7747, 0.3126, 0.8493], ["O", 0.4261, 0.7531, 0.7346], ["O", 0.3355, 0.5078, 0.9149], ["Ti", 0.5534, 0.1544, 0.8527], ["O", 0.8643, 0.0433, 0.9085], ["Ti", 0.1407, 0.635, 0.814], ["Ti", 0.5294, 0.6754, 0.9343], ["O", 0.6714, 0.0101, 0.7658], ["O", 0.3427, 0.1827, 0.674], ["O", 0.85, 0.688, 0.6731], ["O", 0.9925, 0.0082, 0.9634], ["Ti", 0.9815, 0.2618, 0.7027], ["O", 0.0744, 0.5462, 0.8517], ["O", 0.5201, 0.5098, 0.9613], ["O", 0.4875, 0.992, 0.9612], ["O", 0.0223, 0.5253, 0.9623], ["Ti", 0.3256, 0.3356, 0.9032], ["O", 0.5291, 0.0623, 0.8168], ["O", 0.3227, 0.3371, 0.7865], ["O", 0.1114, 0.8007, 0.8082], ["La", 0.371, 0.9134, 0.9167], ["Ti", 0.0031, 0.6768, 0.9341], ["Ti", 0.2422, 0.1403, 0.7737], ["O", 0.5513, 0.3251, 0.8362], ["Ti", 0.1703, 0.5104, 0.9342], ["O", 0.6974, 0.9095, 0.8547], ["Ti", 0.4009, 0.3569, 0.7056], ["Ti", 0.7455, 0.4324, 0.8104], ["O", 0.3461, 0.0162, 0.7726], ["Ti", 0.3848, 0.3356, 0.8273], ["La", 0.6414, 0.9673, 0.7097]]}, "definitions": "The barrier for holes is the channel's valence edge less the insulator's, and that for electrons is the insulator's conduction edge less the channel's. By our own rule, the glass's valence edge passes over one filled level for every 20 anions, which in oxides usually puts it 0.2 to 0.7 eV under the highest, and with nitrogen can put it further. Its conduction edge passes over up to as many empty levels that are spread over fewer than ten atoms.", "run_times": ["r²SCAN and HSE06 on the channel's crystal (8 atoms): 8 s on 16 vCPUs (Intel Xeon).", "melt, quench and vibrations of the glass with PET-MAD, 6 runs (116 atoms): 938 to 2,749 s each on 4 vCPUs (AMD EPYC, Intel Xeon).", "r²SCAN relaxation of the glass in the DFT code, 6 runs (116 atoms): 180 to 1,814 s each on 16 vCPUs (AMD EPYC, Intel Xeon).", "levels of the glass in the DFT code, once with HSE06 and twice with dielectric-dependent PBE0, 6 runs (116 atoms): 400 to 1,444 s each on 16 vCPUs (AMD EPYC, Intel Xeon).", "melt and quench of the insulator on the channel with PET-MAD, 10 runs (267 atoms): 861 to 1,700 s each on 16 vCPUs (AMD EPYC, Intel Xeon).", "r²SCAN relaxation of the stack in the DFT code, 10 runs (363 atoms): 180 to 824 s each on 16 vCPUs (AMD EPYC, Intel Xeon)."]}